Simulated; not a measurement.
{"formula": "Ta2NiIr", "space_group": "I4/mmm", "property": "plasma frequency and Fermi velocity", "method": {"name": "r²SCAN", "program": "The DFT code and BoltzTraP2 26.3.1", "known_error": "In our tests on 28 metals, its plasma frequencies missed the measured ones by 13% in the median and were mostly too high, most of all in the magnets Fe and FeSn, at 1.7 and 2.6 times the measured."}, "notes": ["BoltzTraP2 interpolated the bands from 301 irreducible k-points. The sums over the Fermi surface are at 300 K, without spin–orbit coupling. The plasma frequency is Drude's, unscreened. All electrons are taken to have one mean free path λ, which isn't calculated. Correlations that make electrons heavier are left out."], "values": {"plasma_frequency_eV": 6.3, "rms_fermi_velocity_1e5_m_per_s": 6.0, "resistivity_times_mean_free_path_1e-16_ohm_m2": 7.87, "lowest_plasma_frequency_eV": 6.25, "highest_plasma_frequency_eV": 6.39, "resistivity_times_mean_free_path_along_best_axis_1e-16_ohm_m2": 7.52, "resistivity_times_mean_free_path_along_worst_axis_1e-16_ohm_m2": 8.06}, "structure": {"cell": {"a": 3.943, "c": 7.708}, "sites": [["Ta", "4d", 0, 0.5, 0.25], ["Ni", "2a", 0, 0, 0], ["Ir", "2b", 0, 0, 0.5]], "relaxed_in": "r²SCAN", "starting_structure": "a calculated one from the Alexandria database"}, "ground_state": {"method": "r²SCAN", "program": "dft", "energy_above_hull_meV_per_atom": 104, "magnetic_order": "none"}, "notes_on_the_results": {"notes": ["The plasma frequency is 6.25 eV in the ab plane and 6.39 along c, with a root mean square of 6.30. On their own k-mesh, these sums have 0.63 states per eV and atom at the Fermi level.", "The resistivity times λ is 8.06 × 10⁻¹⁶ Ω m² in the ab plane and 7.52 along c, with a harmonic mean of 7.87."]}, "run_times": {"this_property": ["r²SCAN single point with band energies, 3 runs (4 atoms, 800 k-points): from 9 s (bands at 114 k-points) to 13 s (bands at 301 k-points) on 4 vCPUs (Intel Xeon), summing to 34 s.", "BoltzTraP2, band interpolation and Boltzmann transport, 2 runs (4 atoms, 5 bands): 9 s (114 irreducible k-points) and 9 s (301 irreducible k-points) on 4 vCPUs (AMD EPYC).", "Together these used 3.5 vCPU-minutes."]}}